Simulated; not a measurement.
{"formula": "IrGaSn", "space_group": "I4/mmm", "property": "Bader charges", "method": {"name": "r²SCAN, with Bader's analysis of the density", "program": "our DFT code", "known_error": "In our tests on over 100 crystals, our DFT code's and VASP's mean charges of an element differed by 0.01 e in the median, and by about 0.3 e at most, in perchlorates, where our DFT code's match a calculation with all the electrons."}, "notes": ["A Bader charge is not an oxidation state: in a salt it's usually smaller, and in an alloy it also counts how the atoms share the space.", "Our own script averages the atoms' charges, and gives any maximum of the density on a bond between two like atoms of a non-metal or metalloid to those atoms.", "Electrons between the atoms, as in an electride, count as an atom's unless the density has a maximum there.", "The values leave out spin–orbit coupling."], "values": {"mean_charges_e": {"Ir": -1.27, "Ga": 0.54, "Sn": 0.74}, "mean_basin_volumes_Å3": {"Ir": 22.9, "Ga": 16.2, "Sn": 19.1}}, "structure": {"cell": {"a": 4.351, "c": 12.295}, "sites": [["Ir", "4e", 0, 0, 0.1139], ["Ga", "4c", 0, 0.5, 0], ["Sn", "4d", 0, 0.5, 0.25]], "relaxed_in": "r²SCAN", "starting_structure": "a calculated one from the Alexandria database"}, "ground_state": {"method": "r²SCAN", "program": "our DFT code", "energy_above_hull_meV_per_atom": 58, "magnetic_order": "none"}, "run_times": {"this_property": ["Our DFT code, r²SCAN single point with Bader charges (6 atoms, 800 k-points): 16 s on 4 vCPUs (AMD EPYC)."]}}